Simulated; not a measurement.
{"formula": "Sr2RhZn3Ge4", "space_group": "P-4m2", "property": "electric field gradients and quadrupole couplings", "method": {"name": "r²SCAN", "program": "dft", "known_error": "In our tests on 74 crystals, 83 quadrupole couplings of various elements lay typically 10% from the measured ones, and within 25% four times in five, though small ones can be far off."}, "notes": ["The gradients are for atoms at rest. Vzz is the tensor's principal value of largest size. A coupling is the size of eQVzz/h, for the isotope's tabulated quadrupole moment Q (Stone, IAEA, INDC(NDS)-0833, 2021). A site's number counts its element's sites in the structure's order."], "caution": "Some of these results are doubtful; see the notes after them.", "structure": {"cell": {"a": 4.373, "c": 10.387}, "sites": [["Sr", "2g", 0, 0.5, 0.2471], ["Rh", "1a", 0, 0, 0], ["Zn", "1b", 0.5, 0.5, 0], ["Zn", "2g", 0, 0.5, 0.6343], ["Ge", "1c", 0.5, 0.5, 0.5], ["Ge", "1d", 0, 0, 0.5], ["Ge", "2g", 0, 0.5, 0.8784]], "relaxed_in": "r²SCAN", "starting_structure": "a calculated one from the Alexandria database"}, "values": {"sites": {"Sr": {"Vzz_1e21_V_per_m2": -1.19, "asymmetry": 0.54, "isotope": "87Sr", "quadrupole_coupling_size_MHz": 8.77, "highest_NQR_line_MHz": 1.43}, "Rh": {"Vzz_1e21_V_per_m2": null}, "Zn1": {"Vzz_1e21_V_per_m2": -0.2, "asymmetry": 0.0, "Vzz_axis": "along c", "isotope": "67Zn", "quadrupole_coupling_size_MHz": 0.596, "highest_NQR_line_MHz": 0.179}, "Zn2": {"Vzz_1e21_V_per_m2": -1.17, "asymmetry": 0.32, "Vzz_axis": "along c (towards a neighbouring Ge)", "isotope": "67Zn", "quadrupole_coupling_size_MHz": 3.45, "highest_NQR_line_MHz": 1.02}, "Ge1": {"Vzz_1e21_V_per_m2": -12.7, "asymmetry": 0.0, "isotope": "73Ge", "quadrupole_coupling_size_MHz": 60.0, "highest_NQR_line_MHz": 10.0}, "Ge2": {"Vzz_1e21_V_per_m2": -11.2, "asymmetry": 0.0, "isotope": "73Ge", "quadrupole_coupling_size_MHz": 53.0, "highest_NQR_line_MHz": 8.84}, "Ge3": {"Vzz_1e21_V_per_m2": -3.56, "asymmetry": 0.55, "isotope": "73Ge", "quadrupole_coupling_size_MHz": 16.9, "highest_NQR_line_MHz": 2.74}}}, "ground_state": {"method": "r²SCAN", "program": "dft", "energy_above_hull_meV_per_atom": 82, "magnetic_order": "none"}, "notes_on_the_results": {"notes": ["In 10²¹ V/m², Vzz comes out as +0.2 (asymmetry 0.00) at Rh. That isn't given as a value, since it changes much with the k-points.", "At Zn1, a coarser mesh of k-points changes the gradient by 11%.", "At Sr, Ge1, Ge2 and Ge3, a coarser mesh of k-points may change the gradient by up to a quarter, or by 0.04 × 10²¹ V/m² where it is small."]}, "run_times": {"this_property": ["r²SCAN single point with electric field gradients, 2 runs (10 atoms): 21 s (968 k-points) and 34 s (1,960 k-points) on 16 vCPUs (Intel Xeon)."]}}